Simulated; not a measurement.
{"formula": "C16H12N2O2", "space_group": "P2_1/c", "property": "band gap", "method": {"name": "HSE06, without phonons or spin–orbit coupling, but for the values that name the coupling", "program": "dft", "known_error": ""}, "notes": ["Coordinates of k are in the reciprocal axes of the conventional cell."], "structure": {"cell": {"a": 5.859, "b": 3.71, "c": 26.453, "beta": 98.76}, "sites": [["C", "4e", 0.0044, 0.1406, 0.1411], ["C", "4e", 0.0669, 0.0978, 0.0501], ["C", "4e", 0.0769, 0.2659, 0.6915], ["C", "4e", 0.1423, 0.0796, 0.9665], ["C", "4e", 0.143, 0.2033, 0.1031], ["C", "4e", 0.2934, 0.1083, 0.7055], ["C", "4e", 0.3608, 0.1301, 0.618], ["C", "4e", 0.4345, 0.0423, 0.6692], ["H", "4e", 0.034, 0.6842, 0.28], ["H", "4e", 0.1635, 0.5167, 0.3692], ["H", "4e", 0.2603, 0.1512, 0.9405], ["H", "4e", 0.3525, 0.0335, 0.745], ["H", "4e", 0.421, 0.1357, 0.5497], ["H", "4e", 0.3974, 0.0829, 0.3209], ["O", "4e", 0.502, 0.0493, 0.584], ["N", "4e", 0.2056, 0.1728, 0.015]], "relaxed_in": "r²SCAN+rVV10", "starting_structure": "a measured one from the Crystallography Open Database"}, "values": {"band_gap_eV": 2.69, "gap_type": "indirect", "valence_top_at": "Γ", "conduction_bottom_at": "zone-boundary point k = (0.5, 0.5, 0)", "least_direct_gap_eV": 2.81, "least_direct_gap_at": "zone-boundary point k = (0.5, 0, 0)", "band_gap_with_spin_orbit_eV": 2.69}, "ground_state": {"method": "r²SCAN+rVV10", "program": "dft", "energy_above_hull_meV_per_atom": 205, "band_gap_eV": 2.05, "magnetic_order": "none"}, "notes_on_the_results": {"notes": ["Spin–orbit coupling doesn't change the gap in r²SCAN on this structure, and so is taken not to change HSE06's.", "The remaining notes are on the crystal's structure and ground state.", "Its volume ends 7% smaller than in the measured structure from which it began. The calculation leaves out thermal and zero-point expansion."]}, "run_times": {"this_property": ["HSE06 single point with band energies (64 atoms, 24 k-points, bands at 4 k-points): 49 s on 32 vCPUs (Intel Xeon).", "r²SCAN single point, 2 runs (64 atoms): 8 s (24 k-points) and 34 s (70 k-points) on 16 vCPUs (Intel Xeon).", "r²SCAN single point with band energies, 3 runs (64 atoms, 24 k-points): from 10 s (bands at 11 k-points) to 17 s (bands at 33 k-points) on 16 vCPUs (Intel Xeon), summing to 44 s.", "r²SCAN+SOC single point with band energies (64 atoms, 24 k-points, with a search for the band edges over many further k-points): 27 s on 16 vCPUs (Intel Xeon).", "Together these used 56 vCPU-minutes.", "Of these, the runs added for a study of the band edges with spin–orbit coupling (methods run: r²SCAN, r²SCAN+SOC) used 30 vCPU-minutes.", "A calculation may also rest on runs that weren't added for it."]}}